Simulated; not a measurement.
{"formula": "SbSBr", "space_group": "Pnma", "property": "spin–orbit splittings at the band edges", "method": {"name": "r²SCAN with spin–orbit coupling", "program": "dft", "known_error": "In our tests on 11 semiconductors with no atom heavier than tellurium, r²SCAN's split-off energies were typically 5% under the measured ones (in Carrier and Wei, arXiv:cond-mat/0403409), while its gaps are usually too narrow, and its spin splittings have had only one test against measurement (Sakano et al., arXiv:1205.3005)."}, "notes": ["The bands, and so the gap, were made self-consistent with spin–orbit coupling, with no atom moved.", "The crystal has an inversion, which with time reversal keeps every level twofold, so no band's spins are split.", "Coordinates of k are in the reciprocal axes of the conventional cell.", "The remaining notes are on the crystal's structure and ground state.", "The gap in r²SCAN+rVV10 is typically 20 to 30% too narrow, by our tests."], "values": {"r²SCAN_gap_without_the_coupling_eV": 1.99, "r²SCAN_gap_with_the_coupling_eV": 1.9, "valence_top_at": "near k = (0, 0.23, 0)", "conduction_bottom_at": "near k = (0.25, 0, 0.35)", "valence_spin_splitting_meV": 0, "valence_spin_splitting_coefficient_α_eV_Å": 0, "conduction_spin_splitting_meV": 0, "conduction_spin_splitting_coefficient_α_eV_Å": 0}, "measured": ["The measured band gap is 2.2 eV, an indirect gap, at an unstated temperature, taken here to be of the form with space group Pnma (quoted by Butler et al., arXiv:1412.6929, 2014).", "A measured gap includes the effects of vibrations and of spin–orbit coupling, which usually narrow it, and an optical one is lower again by the exciton's binding. Where the gap is indirect, a value that isn't said to be direct or indirect may be the lowest direct gap.", "Measured: band gap 2.22 eV (SbSI type).", "Measured: band gap 2.22 eV."], "structure": {"cell": {"a": 8.332, "b": 3.948, "c": 9.774}, "sites": [["Sb", "4c", 0.1199, 0.25, 0.1331], ["S", "4c", 0.339, 0.25, 0.4531], ["Br", "4c", 0.013, 0.25, 0.6762]], "relaxed_in": "r²SCAN+rVV10", "starting_structure": "a calculated one from the Materials Project"}, "ground_state": {"method": "r²SCAN+rVV10", "program": "dft", "energy_above_hull_meV_per_atom": 0, "magnetic_order": "none"}, "notes_on_the_results": {"notes": ["Without the coupling, neither edge is a threefold level that lies clear of the other bands, so no split-off energy is given.", "The remaining notes are on the crystal's structure and ground state.", "The crystal's relaxation began in space group Pna2_1 with 12 atoms in the primitive cell, and ended within 0.03 Å of the higher symmetry of space group Pnma."]}, "run_times": {"this_property": ["r²SCAN single point, 2 runs (12 atoms): 11 s (36 k-points) and 15 s (126 k-points) on 4 vCPUs (AMD EPYC).", "r²SCAN single point with band energies (12 atoms, 36 k-points, bands at 69 k-points): 11 s on 16 vCPUs (AMD EPYC).", "r²SCAN single point with band energies, 2 runs (12 atoms, 36 k-points): 11 s (bands at 7 k-points) and 16 s (bands at 33 k-points) on 4 vCPUs (AMD EPYC).", "r²SCAN+SOC single point with band energies (12 atoms, 36 k-points, with a search for the band edges over many further k-points): 27 s on 16 vCPUs (AMD EPYC).", "Together these used 14 vCPU-minutes."]}}